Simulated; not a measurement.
{"formula": "Ag2Zn3Ga", "space_group": "P-1", "property": "orbital make-up of the electronic states", "method": {"name": "r²SCAN, with Löwdin's projections of the states", "program": "our DFT code", "known_error": "In our tests on 61 crystals, our DFT code and VASP agreed within 0.05 eV on a centre and 1 point on a share nine times in ten, but another choice of orbitals often changes a share by 10 to 60% of itself, and typically moves a centre by 0.1 eV, or by 0.3 for an early metal's d and 0.7 for a metal's p."}, "notes": ["Our DFT code projects the states on free atoms' orbitals, made orthogonal by Löwdin's method, and our own script averages over energy, so counts and shares are approximate.", "A shell's centre is the mean energy of the middle 80% of its filled states, over all its element's atoms, and its marks are the means around their 10% and 90% points. Its count includes its share of the bonds, so a formally empty shell has one too.", "In our tests against measurement (in arXiv:1505.05245 and arXiv:2007.11150), r²SCAN put the d states of Zn and Cd 1.6 to 3.2 eV too high.", "Energies are from the Fermi level, and states are counted down to −12 eV, or −17 for Zn 3d, Ga 4s and Ga 4p. A shell may have gaps between its marks, so its centre is a mean and needn't be a level. Weight in a distant band can pull a mark far out, and the centre too.", "Densities of states are of both spins, and are converged to about 5%, except beside narrow peaks and in dips. Those at the Fermi level are averaged over about 0.1 eV, so beside a steep edge they take in its tail."], "caution": "Some of these results are doubtful; see the notes after them.", "values": {"filled_shells": {"Ag 4d": {"electrons_per_atom": 9.8, "centre_eV": -5.6, "lower_mark_eV": -7.0, "upper_mark_eV": -4.4}, "Zn 3d": {"electrons_per_atom": 10.0, "centre_eV": -7.94, "lower_mark_eV": -8.4, "upper_mark_eV": -7.3}, "Ga 4s": {"electrons_per_atom": 1.6, "centre_eV": -6.77, "lower_mark_eV": -9.8, "upper_mark_eV": -1.7}, "Ga 4p": {"electrons_per_atom": 3.2, "centre_eV": -3.85, "lower_mark_eV": -7.9, "upper_mark_eV": -0.8}}, "states_at_the_fermi_level_per_eV_per_atom": 0.21, "mean_states_per_eV_per_atom_in_ranges_from_the_fermi_level": {"−1.5 to 0 eV": 0.25, "−0.3 to 0 eV": 0.22, "0 to 0.3 eV": 0.2, "0 to 1.5 eV": 0.24}, "shares_at_the_fermi_level_percent": {"Ga 4p": 26, "Ag 4d": 6, "Ga 4s": 6, "Zn 3d": 1, "the rest": 61}, "states_at_the_fermi_level_per_eV_per_atom_of_its_element": {"Ag 4d": 0.037, "Zn 3d": 0.005, "Ga 4s": 0.071, "Ga 4p": 0.33}}, "structure": {"cell": {"a": 5.247, "b": 5.28, "c": 7.532, "alpha": 96.43, "beta": 95.41, "gamma": 114.67}, "sites": [["Ag", "2i", 0.0217, 0.2683, 0.0592], ["Ag", "2i", 0.1682, 0.9066, 0.6086], ["Zn", "2i", 0.3161, 0.0666, 0.2738], ["Zn", "2i", 0.3496, 0.5926, 0.3856], ["Zn", "2i", 0.4877, 0.2317, 0.9453], ["Ga", "2i", 0.185, 0.4301, 0.7223]], "relaxed_in": "r²SCAN", "starting_structure": "a calculated one from the Alexandria database"}, "ground_state": {"method": "r²SCAN", "program": "our DFT code", "energy_above_hull_meV_per_atom": 43, "magnetic_order": "none"}, "notes_on_the_results": {"notes": ["Within 1.5 eV of the Fermi level the density of states, per eV and atom and averaged over about 0.1 eV, is highest (0.30) at the upper end of that range. Within 1.5 eV of the Fermi level it is lowest (0.20) at +0.15 eV.", "The rest of the states lies in shells that aren't named, such as most elements' outer s, or in no orbital, as between the atoms. At the Fermi level it is so large that the named shells are a poor description. Most metals' empty p shells aren't projected on, so their neighbours' counts and shares take in part of that weight."]}, "run_times": {"this_property": ["Our DFT code, r²SCAN single point with density of states (12 atoms, 320 k-points, 1,764-point k-mesh for the density of states): 81 s on 16 vCPUs (AMD EPYC)."]}}